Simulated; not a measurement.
{"series": "Permittivity and gap: Ruddlesden–Popper Ca₂ZrO₄, as a (001) film under biaxial strain", "what_changes": "the strain", "about": "These values are gathered from the members' own records, and the series may have further members that aren't given here. A pair of members is compared in the methods that have both. The methods disagree on it if two put it in opposite orders, each by more than any stated margin, and it's otherwise too close to tell if one is within that margin. Signs are counted likewise. A percentage is null where the mean size is within the margin. Agreement between methods doesn't show that they're right.", "quantities": [{"quantity": "1000 over the static permittivity normal to the film", "methods_and_checks": ["DFT in VASP at 0 K, in small ordered cells, from structures that the learned potential PET-MAD proposed. Each functional has its own relaxations. A ferroelectric cell's permittivity is that of one frozen domain. So a dopant or strain that makes it more polar can lower it here, and yet raise it at room temperature, by bringing the Curie point nearer. No such permittivity has a check against measurements. Of the checks against measurements that bear on such cells, r²SCAN+rVV10 passed 2 and missed 1, as the members' records say."], "members": [{"member": "−2%", "r²SCAN+rVV10": 63.0, "PBEsol": 59.9, "LDA": 60.5}, {"member": "0%", "r²SCAN+rVV10": 68.2, "PBEsol": 65.0, "LDA": 66.7}, {"member": "+2%", "r²SCAN+rVV10": 72.3, "PBEsol": 69.2, "LDA": 71.2}], "agreement": {"margin": 0.6, "all methods": {"on_each_member's_sign": {"agree": 3, "disagree": 0}, "on_each_pair's_order": {"agree": 3, "disagree": 0}}, "PBEsol against r²SCAN+rVV10": {"on_each_member's_sign": {"agree": 3, "disagree": 0}, "on_each_pair's_order": {"agree": 3, "disagree": 0}, "mean_difference": -3.13, "mean_absolute_difference_as_percent_of_the_mean_size": 4.6, "mean_absolute_difference_in_changes_between_members_as_percent_of_their_mean_size": 1.1}, "LDA against r²SCAN+rVV10": {"on_each_member's_sign": {"agree": 3, "disagree": 0}, "on_each_pair's_order": {"agree": 3, "disagree": 0}, "mean_difference": -1.7, "mean_absolute_difference_as_percent_of_the_mean_size": 2.5, "mean_absolute_difference_in_changes_between_members_as_percent_of_their_mean_size": 15.1}}}, {"quantity": "1000 over the mean static permittivity", "methods_and_checks": ["DFT in VASP at 0 K, in small ordered cells, from structures that the learned potential PET-MAD proposed. Each functional has its own relaxations. A ferroelectric cell's permittivity is that of one frozen domain. So a dopant or strain that makes it more polar can lower it here, and yet raise it at room temperature, by bringing the Curie point nearer. No such permittivity has a check against measurements. Of the checks against measurements that bear on such cells, r²SCAN+rVV10 passed 2 and missed 1, as the members' records say."], "members": [{"member": "−2%", "r²SCAN+rVV10": 49.3, "PBEsol": 46.2, "LDA": 47.5}, {"member": "0%", "r²SCAN+rVV10": 48.4, "PBEsol": 45.2, "LDA": 48.2}, {"member": "+2%", "r²SCAN+rVV10": 42.3, "PBEsol": 38.6, "LDA": 43.2}], "agreement": {"margin": 0.5, "all methods": {"on_each_member's_sign": {"agree": 3, "disagree": 0}, "on_each_pair's_order": {"agree": 2, "disagree": 1}}, "PBEsol against r²SCAN+rVV10": {"on_each_member's_sign": {"agree": 3, "disagree": 0}, "on_each_pair's_order": {"agree": 3, "disagree": 0}, "mean_difference": -3.33, "mean_absolute_difference_as_percent_of_the_mean_size": 7.1, "mean_absolute_difference_in_changes_between_members_as_percent_of_their_mean_size": 8.6}, "LDA against r²SCAN+rVV10": {"on_each_member's_sign": {"agree": 3, "disagree": 0}, "on_each_pair's_order": {"agree": 2, "disagree": 1}, "mean_difference": -0.367, "mean_absolute_difference_as_percent_of_the_mean_size": 2.1, "mean_absolute_difference_in_changes_between_members_as_percent_of_their_mean_size": 38.6}}}, {"quantity": "the permittivity between fields of ±1 MV/cm normal to the film", "methods_and_checks": ["DFT in VASP at 0 K, in small ordered cells, from structures that the learned potential PET-MAD proposed. Each functional has its own relaxations. For such cells it has no check against measurements."], "members": [{"member": "−2%", "r²SCAN+rVV10": 15.9, "PBEsol": 16.7, "LDA": 16.5}, {"member": "0%", "r²SCAN+rVV10": 14.7, "PBEsol": 15.4, "LDA": 15.0}, {"member": "+2%", "r²SCAN+rVV10": 13.8, "PBEsol": 14.4, "LDA": 14.1}], "agreement": {"margin": 0.5, "all methods": {"on_each_member's_sign": {"agree": 3, "disagree": 0}, "on_each_pair's_order": {"agree": 3, "disagree": 0}}, "PBEsol against r²SCAN+rVV10": {"on_each_member's_sign": {"agree": 3, "disagree": 0}, "on_each_pair's_order": {"agree": 3, "disagree": 0}, "mean_difference": 0.7, "mean_absolute_difference_as_percent_of_the_mean_size": 4.7, "mean_absolute_difference_in_changes_between_members_as_percent_of_their_mean_size": 9.5}, "LDA against r²SCAN+rVV10": {"on_each_member's_sign": {"agree": 3, "disagree": 0}, "on_each_pair's_order": {"agree": 3, "disagree": 0}, "mean_difference": 0.4, "mean_absolute_difference_as_percent_of_the_mean_size": 2.7, "mean_absolute_difference_in_changes_between_members_as_percent_of_their_mean_size": 14.3}}}, {"quantity": "the gap, in eV", "methods_and_checks": ["DFT in VASP at 0 K, in small ordered cells, from structures that the learned potential PET-MAD proposed. Each functional has its own relaxations, but for the hybrids and any G₀W₀, which are on the r²SCAN+rVV10 structures. Of the checks against measurements that bear on such cells, HSE06 passed 1 and missed none, as the members' records say."], "members": [{"member": "−2%", "r²SCAN+rVV10": 4.65, "PBEsol": 4.11, "LDA": 4.12, "HSE06": 5.79, "dielectric-dependent hybrid": 6.44}, {"member": "0%", "r²SCAN+rVV10": 4.47, "PBEsol": 3.93, "LDA": 3.94, "HSE06": 5.6, "dielectric-dependent hybrid": 6.26}, {"member": "+2%", "r²SCAN+rVV10": 4.28, "PBEsol": 3.75, "LDA": 3.75, "HSE06": 5.41, "dielectric-dependent hybrid": 6.07}], "agreement": {"margin": 0.02, "all methods": {"on_each_member's_sign": {"agree": 3, "disagree": 0}, "on_each_pair's_order": {"agree": 3, "disagree": 0}}, "PBEsol against r²SCAN+rVV10": {"on_each_member's_sign": {"agree": 3, "disagree": 0}, "on_each_pair's_order": {"agree": 3, "disagree": 0}, "mean_difference": -0.537, "mean_absolute_difference_as_percent_of_the_mean_size": 12.0, "mean_absolute_difference_in_changes_between_members_as_percent_of_their_mean_size": 2.7}, "LDA against r²SCAN+rVV10": {"on_each_member's_sign": {"agree": 3, "disagree": 0}, "on_each_pair's_order": {"agree": 3, "disagree": 0}, "mean_difference": -0.53, "mean_absolute_difference_as_percent_of_the_mean_size": 11.9, "mean_absolute_difference_in_changes_between_members_as_percent_of_their_mean_size": 0.0}, "HSE06 against r²SCAN+rVV10": {"on_each_member's_sign": {"agree": 3, "disagree": 0}, "on_each_pair's_order": {"agree": 3, "disagree": 0}, "mean_difference": 1.13, "mean_absolute_difference_as_percent_of_the_mean_size": 25.4, "mean_absolute_difference_in_changes_between_members_as_percent_of_their_mean_size": 2.7}, "dielectric-dependent hybrid against r²SCAN+rVV10": {"on_each_member's_sign": {"agree": 3, "disagree": 0}, "on_each_pair's_order": {"agree": 3, "disagree": 0}, "mean_difference": 1.79, "mean_absolute_difference_as_percent_of_the_mean_size": 40.1, "mean_absolute_difference_in_changes_between_members_as_percent_of_their_mean_size": 0.0}}}]}